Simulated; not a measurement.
{"formula": "Th8Tc3Te4S", "space_group": "R-3m", "property": "vacancy", "of": {"defect": "Tc vacancy", "charge": 0}, "method": {"name": "r²SCAN+rVV10 supercell, relaxed in a fixed cell", "program": "dft", "known_error": "In 25 pure metals the vacancy's energy was 0.3 eV from the measured one on average and up to 1.1 eV off; no alloy or metallic compound was checked, and of magnetic compounds only two oxides, whose O vacancies were 0.3 and 0.9 eV too high."}, "notes": ["It is in a supercell of 64 atoms that repeats every 12.3 Å.", "In the compound the chemical potential of Tc is at most its element's, and wherever it is lower, the vacancy costs less by as much.", "The values leave out spin–orbit coupling."], "values": {"formation_energy_with_its_atom_put_in_its_element_eV": 1.0, "the_same_with_no_atom_moved_eV": 1.24, "element_as": "hcp Tc (space group P6_3/mmc)", "change_of_net_moment_muB": 0.0}, "structure": {"cell": {"a": 8.404, "c": 22.747}, "sites": [["Th", "6c", 0, 0, 0.234], ["Th", "18h", 0.1581, 0.8419, 0.0992], ["Tc", "9d", 0.5, 0, 0.5], ["Te", "3a", 0, 0, 0], ["Te", "9e", 0.5, 0, 0], ["S", "3b", 0, 0, 0.5]], "relaxed_in": "r²SCAN+rVV10", "starting_structure": "a calculated one from the Alexandria database"}, "ground_state": {"method": "r²SCAN+rVV10", "program": "dft", "energy_above_hull_meV_per_atom": 17, "magnetic_order": "none"}, "notes_on_the_results": {"notes": ["Relaxing moves the nearest atoms: 6 Th by 0.08 Å outwards on average.", "A learned potential (PET-OMat) gave DFT its first guess, and found no other low minimum by pushing the atoms around this vacancy."]}, "run_times": {"this_property": ["The learned potential PET-OMat, relaxations of a supercell with a vacancy (63 atoms, 1 defect position): 28 s on 16 vCPUs (Intel Xeon).", "r²SCAN+rVV10 relaxation in a fixed cell, 2 runs (3×3×3 k-mesh, 4 steps): 2.1 min (63 atoms) and 2.6 min (64 atoms) on 16 vCPUs (Intel Xeon).", "r²SCAN+rVV10 single point, 5 runs: from 13 s (16 atoms, 432 k-points) to 13 min (63 atoms, 3×3×3 k-mesh, spin-polarised) on 16 vCPUs, summing to 25 min.", "r²SCAN+rVV10 single point (16 atoms, 108 k-points): 68 s on 4 vCPUs (Intel Xeon).", "Together these used 8.1 vCPU-hours.", "Its runs, timed or not, include those on the perfect crystal, but not any shared ones behind its element's energy."]}}